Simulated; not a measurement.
{"fragment": "NbI4", "formula": "NbI4", "face": "NbSi₂(10-12)", "about": "Part of a network of reactions for the thermal atomic layer deposition of NbSi2 on itself. The slab was cut from the crystal at rev-vdW-DF2's lattice (a = 4.810, c = 6.607 Å), and is 7.6 Å thick, with its lowest 52% of atoms held and Si outermost. In rev-vdW-DF2 it had the lowest surface energy, by only 1 to 3%, of 24 endings of 6 low-index faces that aren't polar, each in its smallest cell, at chemical potentials midway between those of the film's equilibria with its two neighbouring solids. In rev-vdW-DF2's tests of this slab with Cl, CO and an adatom, a finer k-mesh than the energies' moved an energy of adsorption by up to 0.006 eV (0.5%), a wider cell (where the site was the same) by 0.01 eV (1.0%), and more held layers by 0.03 eV (2.5%), where the percentages are of those energies' mean size.", "method": "Plane-wave PAW DFT. rev-vdW-DF2 made the structures and vibrations, from starts that learned potentials proposed, and r²SCAN+rVV10, optB88-vdW and RPBE are single points on those structures. optB88-vdW is close kin to rev-vdW-DF2, so their agreement shows little, and RPBE has no dispersion, so it binds large fragments too weakly. A star marks what is adsorbed. Each fragment is alone in its cell on a clean face, where a film that grows is crowded and rough. Energies are electronic, with no zero-point energy unless they say so. The slab is Nb27Si60, with its lowest 45 atoms held, in a cell of 1.53 nm² by 25 Å, with a dipole correction. Its k-mesh is 2×2 shifted for structures and 3×3 shifted for energies, which are extrapolated from a Gaussian smearing of 0.2 eV. Each energy had a search for lower electronic states. rev-vdW-DF2's also tested for a magnet, and the other methods have spin only where it found one. Free molecules and solids were relaxed in rev-vdW-DF2 too, in cells and meshes of their own, and each method has one cutoff for them and the slab. Atoms count as bonded within 1.22 times the sum of their covalent radii plus 0.1 Å, and hollows of different stacking aren't told apart. Wavenumbers are with the slab held still, so by the reduced mass the stretch of a bond to one of its atoms is too low, by up to about half where that atom is much the lighter.", "search": "The learned potential PET-MAD relaxed 112 starts, which were made by docking it at random sites. It then tried 96 changes to the lowest. Another learned potential relaxed 144 more starts. DFT relaxed 4 of the proposed structures.", "known_errors": ["Against 9 binding energies of H, O and small molecules on Ru, Rh and Ir, derived from measurements, the mean absolute error was 0.33 eV (29% of the mean size) in rev-vdW-DF2, 0.49 (43%) in r²SCAN+rVV10, 0.33 (29%) in optB88-vdW and 0.29 (25%) in RPBE. In rev-vdW-DF2, all of them were too strong. RPBE's error is mostly that of NH₃ and two alkanes, which it binds too weakly or not at all. In rev-vdW-DF2, 7 differences between them of over 0.2 eV (0.61 on average) were 25% off, and 100% had the right sign. So rev-vdW-DF2 missed our pass mark (0.2 eV and 25%, with differences under 50% off and 85% right in sign). Trends between faces are barely tested. No measured case had a halogen, a precursor or a large ligand, or was on Mo or a compound.", "In all 26 whole reactions that were checked against tabulated enthalpies (of metal halides, carbonyls and RuO₄), all four methods put the way from the gaseous precursor to the film too far uphill, by a mean 1.6 to 1.9 eV a molecule (47% to 57% of the mean size). Their spread doesn't show this error, and how it's shared among the steps is unknown.", "A random 75 early fragments were searched again, about three times as hard and from another seed. In rev-vdW-DF2 that found a state over 0.1 eV lower (3% of a mean formation energy) in 6 of them, by at most 0.8 eV. The larger ones among them had had about 50 to 65 starts on PET-MAD, where later ones have 112."], "first_starts_that_became_something_else_on_PET-MAD": {"NbI3* + I*": 27, "NbI2* + 2 I*": 7}, "adsorption_energy_eV": {"reaction": "NbI4(g) → NbI4*", "unpaired_electrons_in_the_gas": 1, "rev-vdW-DF2": -4.17, "r²SCAN+rVV10": -4.41, "optB88-vdW": -3.91, "RPBE": -2.09, "range": "2.32 eV, 64% of their mean size (0.50 eV without RPBE)", "signs": "agree"}, "formation_energy_eV": {"reaction": "Nb(solid) + 4 HI(g) → NbI4* + 2 H2(g)", "rev-vdW-DF2": -6.57, "r²SCAN+rVV10": -7.21, "optB88-vdW": -6.62, "RPBE": -4.62, "range": "2.59 eV, 41% of their mean size (0.64 eV without RPBE)", "signs": "agree"}, "desorption": {"about": "Whole, by detailed balance with an ideal gas, assuming that every collision sticks with no barrier, on 15 sites a nm². It may react sooner. The adsorbate's atoms vibrate harmonically on a rigid slab, with imaginary modes and those under 50 cm⁻¹ raised to that, which understates the entropy of what is loosely bound.", "°C": [200, 300, 400], "rev-vdW-DF2_zero_point_change_on_adsorbing_eV": 0.02, "free_energy_of_adsorption_at_10_Pa_eV": {"rev-vdW-DF2": [-2.68, -2.39, -2.09], "r²SCAN+rVV10": [-2.92, -2.62, -2.33], "optB88-vdW": [-2.42, -2.13, -1.83], "RPBE": [-0.6, -0.3, -0.01]}, "log10_rate_constant_per_s": {"rev-vdW-DF2": [-25.1, -17.5, -12.2], "r²SCAN+rVV10": [-27.6, -19.6, -14.0], "optB88-vdW": [-22.3, -15.2, -10.3], "RPBE": [-2.9, 0.8, 3.4], "range": [24.7, 20.4, 17.4], "range_without_RPBE": [5.3, 4.4, 3.7]}}, "in_rev-vdW-DF2": {"bonded": "Nb to 2 Nb and 4 Si; I to 1 Nb and 1 Si (×2); I to 1 Si; I to 1 Nb", "bonds_to_the_slab_Å": {"Nb1–Si(s)": [2.54, 2.57, 2.65, 2.8], "Nb1–Nb(s)": [2.97, 3.39], "I2–Si(s)": [2.95], "I2–Nb(s)": [2.99], "I3–Si(s)": [2.69], "I4–Si(s)": [2.61], "I4–Nb(s)": [3.06], "I5–Nb(s)": [2.93]}, "own_bonds_Å": {"Nb1–I2": 2.91, "Nb1–I3": 3.05, "Nb1–I4": 3.16, "Nb1–I5": 2.89}, "bader_charge_e": -0.65, "bader_charges_e": {"Nb1": 0.97, "I2": -0.37, "I3": -0.42, "I4": -0.37, "I5": -0.46}, "work_function_eV": {"clean": 4.98, "with_it": 4.75}, "d_band_centre_of_the_bonded_atoms_when_clean_eV": 0.62, "largest_move_of_a_slab_atom_Å": 0.95, "wavenumbers_cm-1": "35 42 49 53 65 73 78 88 92 104 109 111 183 193 217", "poses_and_their_eV_above_it_on_the_structures_mesh": [["Nb to 2 Nb and 4 Si; I to 1 Nb and 1 Si (×2); I to 1 Si; I to 1 Nb", 0.0], ["Nb to 2 Nb and 5 Si; I to 1 Nb and 1 Si; I to 1 Si (×2); I to 1 Nb", 0.13], ["Nb to 3 Nb and 3 Si; I to 1 Nb; I to 2 Nb; I to 2 Nb and 1 Si", 0.26]], "structure_Å": "Nb1 0.00 0.00 0.95; I2 -0.47 2.63 2.11; I3 2.48 0.24 2.71; I4 1.09 -2.96 1.16; I5 -2.25 -1.28 2.25; Si(s) -0.38 -0.18 -1.55; Nb(s) 0.47 2.41 -0.71; Nb(s) -2.76 -1.16 -0.64; Si(s) 1.71 -1.21 -0.68; Si(s) 2.49 0.97 0.12; Si(s) -1.99 1.29 -0.04; Nb(s) 0.69 -4.25 -1.60"}, "notes_on_the_results": {"doubts": ["It moves an atom of the slab by 0.95 Å, so it doesn't simply lie on the face as that was cut."]}, "run_times": ["a search for a fragment's poses with the learned potential PET-MAD (92 atoms): 566 s on 16 vCPUs (AMD EPYC).", "relaxations with a learned potential, and not DFT (92 atoms): 14 s on one shared H100.", "rev-vdW-DF2 relaxation of a slab, 5 runs (87 to 92 atoms): 33 to 496 s each on 16 vCPUs (AMD EPYC, Intel Xeon).", "rev-vdW-DF2 single point on a slab, with a search for lower electronic states, 3 runs (87 to 92 atoms): 16 to 185 s each on 16 vCPUs (AMD EPYC).", "r²SCAN+rVV10 single point on a slab, with a search for lower electronic states, 2 runs (87 to 92 atoms): 89 to 129 s each on 16 vCPUs (AMD EPYC).", "optB88-vdW single point on a slab, with a search for lower electronic states, 2 runs (87 to 92 atoms): 41 to 48 s each on 16 vCPUs (AMD EPYC).", "RPBE single point on a slab, with a search for lower electronic states, 2 runs (87 to 92 atoms): 24 to 32 s each on 16 vCPUs (AMD EPYC).", "rev-vdW-DF2 force constants of an adsorbate by finite differences in the DFT code (92 atoms): 542 s on 16 vCPUs (AMD EPYC)."]}